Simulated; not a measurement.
{"formula": "Cs3ZnH5", "space_group": "I4/mcm", "property": "point defect", "of": {"defect": "interstitial H"}, "method": {"name": "r²SCAN supercell at one k-point, searched from several starting structures in PBEsol, corrected for its size, and set against HSE06's band edges", "program": "VASP 6.6.1, with our DFT code for the band edges and the permittivity, and pydefect 0.10.1 for the correction", "known_error": "Hydrogen's levels were 0.07 eV from measured ones on average in eight semiconductors, though in wide gaps it came out deep where a shallow state is also seen; formation energies were 0.5 eV off for Schottky and Frenkel pairs, nearly all in halides, and a like calculation of neutral oxygen vacancies was 0.8 eV off."}, "notes": ["Charges from +1 to −1 were calculated, in a supercell of 72 atoms whose images lie 11.7 Å apart. There, at one mean-value k-point, away from Γ, VASP relaxed 13 defect structures with PBEsol, and then, with r²SCAN, the best at each charge that the defect held. A relaxation stops, often at its first step in the second functional, once it is predicted to gain under 4 meV more in the first or 8 meV in the second, and that gain is counted. One that runs out of steps may have up to 50 meV left. The size correction (after Kumagai and Oba) uses a static permittivity of 8.0 to 8.6 by axis.", "Only its likeliest places were calculated, so a lower one may have been missed. Only the nearest neighbours are listed, so longer bonds may be left out. HSE06 often makes so wide a gap too narrow, by a few tenths of an eV or, in the widest, by over 2 eV, so levels may lie further from one edge or both than is given, and one just inside the true gap may be missed. The edges' error also passes into the formation energies of charged states, and of those with a shallow or localised carrier.", "The remaining notes are on the crystal's structure and ground state.", "The gap in r²SCAN is typically 20 to 30% too narrow, by our tests."], "values": {"host_band_gap_eV": 3.71, "stable_charges": [1, -1], "transition_levels": [{"charges": "+1/-1", "above_valence_band_eV": 2.35, "below_conduction_band_eV": 1.36}], "formation_energy_with_fermi_level_at_valence_band_top_eV": {"+1": -0.67, "0": 1.98, "-1": 4.03}, "formation_energy_with_fermi_level_in_mid_gap_eV": 1.19, "growth_for_these_energies": {"chemical_potentials_from_elements_at_0_K_eV": {"H": -0.52}, "in_equilibrium_with": ["elemental Cs", "solid Cs₂ZnH₄ from the Materials Project"]}}, "structure": {"cell": {"a": 8.246, "c": 12.206}, "sites": [["Cs", "4a", 0, 0, 0.25], ["Cs", "8h", 0.1781, 0.6781, 0], ["Zn", "4b", 0, 0.5, 0.25], ["H", "4c", 0, 0, 0], ["H", "16l", 0.1149, 0.6149, 0.3297]], "relaxed_in": "r²SCAN", "starting_structure": "a calculated one from the Materials Project"}, "ground_state": {"method": "r²SCAN", "program": "our DFT code", "energy_above_hull_meV_per_atom": 0, "magnetic_order": "none"}, "notes_on_the_results": {"notes": ["Aligned by the mean electrostatic potential, HSE06's valence-band top lies 0.46 eV below r²SCAN's, and its conduction-band bottom 0.15 eV above r²SCAN's, whose gap is 3.10 eV with the supercell's settings. Unless it is said below, a deep level stays put while those edges move, so its depth changes by that edge's shift.", "The level (+1/−1) takes more than one electron at once (negative U), and there the charge 0 lies 0.29 eV higher.", "At a charge of −1, it has 1 Zn at 1.65 Å, and one Zn atom has moved 0.8 Å towards it. At a charge of +1, it has 1 H at 0.77 Å.", "By these energies the crystal can't form from H₂ at 1000 K and 1 bar (−0.71 eV for H), so the growth that needs the least of that gas is taken, whether or not it is the best. From H₂ gas at 1000 K and 1 bar, whatever else that would form, H⁺ costs −0.48 eV with the Fermi level at the valence-band top.", "At a charge of −1 the defect can capture a hole from the valence-band top, which frees 2.05 eV. Its luminescence isn't settled, since the run at a charge of 0 with the atoms held didn't finish. This capture is at the level (0/−1), 2.05 eV above the valence-band top and 1.65 eV below the conduction-band bottom. That isn't among the levels above, since the state at a charge of 0 misses being stable by 0.29 eV where it comes nearest. In that state, with one unpaired electron and 60% of the atoms' spin on two H and one Cs, it has 1 H at 0.93 Å.", "With the Fermi level less than 0.67 eV above the valence-band top its energy is below zero, so it would form until it had pushed the Fermi level back."]}, "run_times": {"this_property": ["Our DFT code, r²SCAN single point (18 atoms, 3×3×3 k-mesh): 7 s on 4 vCPUs (AMD EPYC).", "Our DFT code, HSE06 single point (18 atoms, 16 k-points): 36 s on 16 vCPUs (AMD EPYC).", "Our DFT code, r²SCAN single point with band energies (18 atoms, 75 k-points, bands at 4 k-points): 10 s on 4 vCPUs (AMD EPYC).", "Our DFT code, r²SCAN DFPT Γ-point phonons, permittivity and Born charges with their ground state (18 atoms, 3×3×3 k-mesh, further k-points of its own for the field's response): 28 s on 16 vCPUs (AMD EPYC).", "pydefect, finite-size charge corrections, 13 runs: 2 to 3 s each on 4 vCPUs (AMD EPYC), summing to 27 s.", "Its runs, timed or not, include those on the perfect crystal, and any on an element, but not those behind its hull of competing phases."]}}